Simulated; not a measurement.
{"material": "amorphous SiO₂/largely crystalline HfO₂ with an oxide layer of 75% Ti and 25% V", "family": "dipole layers between amorphous silica and largely crystalline hafnia", "design": {"dopant": "V", "codopant": "Ti", "share": 75}, "added_cations_1e14_per_cm2": {"Ti": 5.44, "V": 1.81}, "method": "Learned potentials made this structure. NEP89 quenched the two films, and PET-MAD relaxed them, and then, with every mass set to 25 u, melted the middle of the stack at 5000 K, held it at 3200 K for 4.5 ps, cooled it to 1400 K in 9 ps and then to 100 K, and relaxed it. r²SCAN at 500 eV (PAW, Γ point, dipole correction) then relaxed it for up to 12 steps, towards 0.12 eV/Å. Atoms tagged 0 stayed where the potentials put them, and those tagged 2 moved as one body. The undoped stacks' and crystalline oxides' values were calculated beforehand in the DFT code, with the same PAW files. A threshold shift is the vacuum step of a blank, which is the same stack with a layer of HfO₂, less this stack's.", "check_against_measurements": "This method missed its check: for six elements, differences between mean shifts were 0.32 V off, where 0.25 was allowed and predicting no change gives 0.44. That supports a large change's direction, and not its size. The other quantities are unchecked. Measured with Ti alone, in other stacks: about +0.25 V for 1 nm of its oxide (Maeng et al., Applied Physics Letters 96, 082905, 2010). No measured shift was compared for V.", "limits": "There is no silicon channel, gate metal or fixed charge, and the layer was put at the interface by hand. The potentials have no explicit long-range electrostatics. PET-MAD's energies favour large dipoles more than r²SCAN's do, so it probably exaggerates differences between layers. The slab's free faces can set its gap. The melt's height is fixed by an assumed volume for each oxide, which the added thickness mostly repeats.", "note": "This is one small glass. Its step scatters from glass to glass by 0.6 to 1.2 V, depending on the layer, so only the mean of many is a prediction. A state's shares are as the DFT code divides it among the atoms, and another division would give other shares.", "zero_of_the_shifts": "The blank only adds HfO₂ to HfO₂, which should shift nothing, yet its vacuum step lies 0.26 ± 0.05 V from that of the stack with no layer, for an unknown cause. So the zero of these shifts is unsure by about that much, and those from the blank were mostly more negative than the measured ones. This layer's mean shift is negative from the blank and positive from the stack with no layer, so the calculation doesn't show which way it moves a threshold.", "threshold_shift_of_all_cells_V": {"mean": -0.18, "standard_error": 0.066, "cells": 126, "mean_from_the_stack_with_no_layer": 0.095}, "r2SCAN": {"vacuum_step_hafnia_less_silica_eV": -0.795, "slab_gap_eV": 2.268, "highest_filled_state_shares": {"Si": 0.0, "O": 0.94, "Hf": 0.06, "Ti": 0.0, "V": 0.0}, "lowest_empty_state_shares": {"Si": 0.0, "O": 0.28, "Hf": 0.02, "Ti": 0.01, "V": 0.68}, "threshold_shift_V": -0.365, "largest_force_left_eV_per_angstrom": 1.245, "dopants": {"Ti": {"effective_coordination_number": 3.89, "oxygen_bond_angstrom": 1.813, "share_of_its_oxygens_on_Si": 0.23, "share_of_its_oxygens_on_Hf": 0.68}, "V": {"effective_coordination_number": 4.31, "oxygen_bond_angstrom": 1.762, "share_of_its_oxygens_on_Si": 0.12, "share_of_its_oxygens_on_Hf": 0.62}}, "Si_O_Si_bridges": 42, "oxygens_on_one_Si": 12, "O_O_bonds": 0}, "structure_from_the_learned_potentials": {"cell_angstrom": [10.5, 10.5, 30.0], "elements": "Si Si O O Si O Si O Si Si O O O O O O Si O O Si O O Si O O O O O Si O O O O Si O O Si Si O O Si O Si Si O O Si Si O O O O O O Si O O O O O O O Si O O Si O Si Si O O Si O O O O O O Hf O Hf O O O Hf O O O O O O O Hf O O Hf O O O Hf O Hf Hf Hf Hf O Hf O Hf Hf O Hf O O O O O Hf O O Hf Hf O O Hf Hf O O O O O O O O O Hf Hf O O O Hf O Hf Hf Ti O O Ti Ti O O O O O O O V Ti V O Ti O O O O O Ti O O", "tags": "0101000011100001110111100100111111100110000111000101011000111001111011102221111221112111112212221111212212212112212121122121211112111222112111121111111111111111111111111", "positions_angstrom": [[4.026, 0.804, 6.324], [9.589, 6.533, 10.457], [7.85, 9.579, 5.478], [8.125, 6.732, 9.885], [6.425, 9.243, 6.236], [7.815, 1.216, 8.692], [9.622, 6.257, 6.154], [5.628, 2.714, 8.972], [6.174, 8.122, 11.685], [2.269, 3.567, 10.19], [8.962, 7.556, 14.65], [0.784, 2.546, 5.634], [5.471, 4.987, 5.685], [0.204, 5.222, 5.453], [9.85, 6.064, 7.772], [5.928, 7.754, 10.093], [6.655, 1.794, 9.775], [1.792, 9.79, 9.586], [6.724, 6.075, 7.746], [6.638, 6.478, 9.338], [9.977, 5.047, 9.968], [3.844, 3.752, 10.426], [0.59, 2.983, 12.725], [9.876, 7.841, 5.807], [8.093, 5.905, 5.644], [5.086, 9.239, 12.092], [2.8, 4.302, 5.573], [1.184, 4.244, 7.646], [5.171, 6.157, 13.847], [5.688, 0.684, 10.51], [1.848, 5.079, 9.621], [2.099, 2.082, 9.409], [5.112, 1.164, 13.136], [4.864, 4.09, 9.244], [5.851, 5.186, 9.877], [3.598, 0.368, 7.858], [8.024, 10.09, 8.602], [9.506, 6.527, 13.547], [3.617, 6.32, 16.649], [4.524, 2.376, 6.168], [1.084, 0.961, 5.937], [5.212, 10.276, 5.852], [9.383, 9.387, 6.048], [8.69, 9.709, 11.556], [9.714, 6.944, 11.996], [3.145, 0.397, 11.744], [1.238, 4.073, 6.034], [2.177, 0.593, 8.647], [4.113, 4.438, 7.825], [7.353, 2.638, 10.96], [6.049, 7.687, 5.838], [1.882, 8.372, 11.923], [2.629, 0.649, 5.456], [8.232, 9.517, 10.032], [8.252, 2.218, 12.247], [6.734, 9.429, 7.838], [9.28, 9.691, 7.653], [1.032, 0.646, 7.524], [9.626, 3.018, 12.052], [1.623, 3.531, 11.645], [3.551, 6.278, 13.606], [10.432, 10.447, 5.355], [4.257, 4.004, 6.268], [8.386, 0.615, 12.204], [5.871, 6.827, 12.555], [0.975, 8.818, 10.596], [0.274, 7.552, 9.826], [0.467, 5.274, 8.666], [4.74, 0.287, 11.778], [7.662, 8.631, 12.196], [10.319, 9.647, 11.4], [6.55, 6.152, 6.151], [5.498, 9.713, 23.833], [7.964, 8.294, 22.49], [2.949, 9.836, 23.946], [6.14, 2.215, 19.643], [2.483, 8.366, 18.102], [0.338, 1.092, 22.041], [7.309, 4.21, 14.561], [10.472, 9.864, 23.989], [9.8, 1.29, 23.636], [9.736, 0.614, 18.715], [5.264, 4.586, 18.542], [7.648, 2.519, 13.703], [9.567, 4.627, 23.503], [8.508, 5.294, 13.48], [5.257, 5.079, 21.745], [4.611, 6.883, 19.126], [4.595, 10.038, 16.383], [0.222, 4.724, 21.81], [3.06, 6.494, 23.874], [7.988, 4.442, 22.319], [2.623, 9.726, 16.459], [0.564, 2.953, 23.783], [8.433, 6.319, 23.964], [6.72, 9.898, 22.263], [8.247, 9.652, 16.404], [0.545, 9.079, 16.644], [1.739, 9.705, 20.284], [3.927, 5.042, 20.053], [5.528, 1.237, 22.027], [3.538, 8.397, 20.001], [4.203, 8.176, 23.384], [1.893, 2.949, 22.257], [1.848, 10.349, 13.224], [2.716, 8.203, 21.97], [1.605, 9.899, 22.34], [4.379, 10.084, 19.538], [4.255, 0.99, 23.637], [8.004, 1.229, 19.336], [7.364, 6.697, 20.573], [9.625, 7.969, 23.541], [0.373, 6.379, 23.845], [1.863, 0.588, 17.702], [2.794, 4.741, 22.029], [0.283, 8.085, 22.0], [5.781, 1.68, 24.645], [4.473, 1.402, 20.175], [0.93, 6.013, 16.746], [8.651, 2.899, 24.345], [6.929, 6.268, 22.446], [5.796, 2.859, 17.649], [8.039, 0.809, 22.915], [0.868, 2.841, 20.033], [4.323, 4.877, 23.538], [5.567, 6.319, 17.23], [2.367, 6.486, 20.187], [3.991, 2.069, 18.17], [3.324, 3.012, 20.433], [3.479, 2.954, 23.708], [6.256, 8.421, 17.649], [9.622, 8.26, 19.058], [9.614, 4.811, 18.927], [5.552, 6.706, 23.821], [2.733, 1.085, 22.116], [1.686, 6.403, 22.276], [2.049, 2.619, 18.361], [7.353, 9.945, 20.204], [6.011, 4.232, 24.325], [5.18, 8.436, 21.611], [0.498, 9.638, 18.698], [7.886, 2.941, 18.008], [7.727, 7.999, 19.236], [6.84, 2.747, 23.405], [2.097, 7.261, 13.484], [5.758, 6.77, 15.227], [0.593, 6.35, 14.016], [8.352, 4.688, 17.612], [9.874, 3.784, 20.36], [0.703, 3.834, 14.078], [6.56, 4.476, 16.474], [2.598, 4.607, 18.481], [2.374, 8.633, 14.592], [6.379, 10.346, 14.903], [7.601, 6.36, 17.888], [8.71, 2.483, 20.7], [6.542, 9.856, 16.653], [0.476, 4.52, 15.73], [4.9, 0.809, 14.838], [9.123, 4.51, 15.946], [2.314, 6.366, 17.815], [0.908, 1.478, 13.082], [10.496, 9.801, 14.074], [1.068, 3.209, 16.753], [5.576, 4.601, 13.783], [6.638, 0.726, 17.644], [9.703, 9.037, 15.407], [5.262, 2.21, 15.673], [3.026, 0.561, 14.757]]}, "structure_after_r2SCAN": {"cell_angstrom": [10.5, 10.5, 30.0], "elements": "Si Si O O Si O Si O Si Si O O O O O O Si O O Si O O Si O O O O O Si O O O O Si O O Si Si O O Si O Si Si O O Si Si O O O O O O Si O O O O O O O Si O O Si O Si Si O O Si O O O O O O Hf O Hf O O O Hf O O O O O O O Hf O O Hf O O O Hf O Hf Hf Hf Hf O Hf O Hf Hf O Hf O O O O O Hf O O Hf Hf O O Hf Hf O O O O O O O O O Hf Hf O O O Hf O Hf Hf Ti O O Ti Ti O O O O O O O V Ti V O Ti O O O O O Ti O O", "tags": "0101000011100001110111100100111111100110000111000101011000111001111011102221111221112111112212221111212212212112212121122121211112111222112111121111111111111111111111111", "positions_angstrom": [[4.026, 0.804, 6.324], [9.569, 6.438, 10.444], [7.85, 9.579, 5.478], [8.181, 6.781, 9.768], [6.425, 9.243, 6.236], [7.815, 1.216, 8.692], [9.622, 6.257, 6.154], [5.628, 2.714, 8.972], [6.205, 8.063, 11.73], [2.281, 3.561, 10.19], [9.496, 7.773, 14.331], [0.784, 2.546, 5.634], [5.471, 4.987, 5.685], [0.204, 5.222, 5.453], [9.85, 6.064, 7.772], [5.954, 7.682, 10.147], [6.669, 1.805, 9.79], [1.731, 9.817, 9.625], [6.724, 6.075, 7.746], [6.681, 6.454, 9.336], [9.934, 4.966, 9.909], [3.851, 3.792, 10.427], [0.638, 2.803, 12.691], [9.876, 7.841, 5.807], [8.093, 5.905, 5.644], [5.072, 9.141, 12.081], [2.8, 4.302, 5.573], [1.184, 4.244, 7.646], [5.365, 5.994, 13.914], [5.739, 0.684, 10.578], [1.831, 5.071, 9.644], [2.129, 2.078, 9.403], [5.309, 0.915, 13.284], [4.876, 4.095, 9.243], [5.917, 5.146, 9.872], [3.598, 0.368, 7.858], [8.024, 10.09, 8.602], [9.726, 6.428, 13.537], [3.806, 5.79, 16.725], [4.524, 2.376, 6.168], [1.084, 0.961, 5.937], [5.212, 10.276, 5.852], [9.383, 9.387, 6.048], [8.711, 9.691, 11.56], [9.481, 6.648, 11.986], [3.255, 0.414, 11.888], [1.238, 4.073, 6.034], [2.177, 0.593, 8.647], [4.113, 4.438, 7.825], [7.398, 2.641, 10.969], [6.049, 7.687, 5.838], [2.012, 8.39, 11.878], [2.629, 0.649, 5.456], [8.337, 9.537, 10.022], [8.293, 2.207, 12.256], [6.734, 9.429, 7.838], [9.28, 9.691, 7.653], [1.032, 0.646, 7.524], [9.663, 3.015, 12.132], [1.64, 3.479, 11.648], [3.759, 6.18, 13.721], [10.432, 10.447, 5.355], [4.257, 4.004, 6.268], [8.482, 0.618, 12.169], [6.023, 6.805, 12.679], [0.99, 8.77, 10.633], [0.317, 7.447, 9.91], [0.467, 5.274, 8.666], [4.832, 0.227, 11.864], [7.649, 8.671, 12.181], [10.303, 9.412, 11.569], [6.55, 6.152, 6.151], [5.611, 9.196, 23.984], [8.077, 7.777, 22.641], [3.062, 9.32, 24.097], [6.253, 1.674, 19.782], [2.592, 7.87, 18.192], [0.453, 0.589, 22.19], [7.438, 4.101, 14.703], [10.584, 9.348, 24.14], [9.913, 0.773, 23.787], [9.817, 0.045, 18.756], [5.371, 4.099, 18.69], [7.735, 2.468, 13.734], [9.68, 4.111, 23.654], [8.745, 5.314, 13.967], [5.364, 4.566, 21.89], [4.726, 6.395, 19.241], [4.662, 9.55, 16.418], [0.342, 4.158, 21.954], [3.173, 5.977, 24.025], [8.101, 3.925, 22.47], [2.653, 9.379, 16.47], [0.677, 2.436, 23.934], [8.546, 5.803, 24.115], [6.833, 9.381, 22.414], [8.326, 9.109, 16.459], [0.644, 8.589, 16.772], [1.839, 9.183, 20.429], [4.02, 4.557, 20.187], [5.641, 0.721, 22.178], [3.625, 7.891, 20.121], [4.316, 7.659, 23.535], [2.006, 2.432, 22.408], [1.914, 10.234, 13.3], [2.829, 7.686, 22.121], [1.718, 9.383, 22.491], [4.506, 9.581, 19.742], [4.368, 0.473, 23.788], [8.117, 0.692, 19.457], [7.542, 6.139, 20.712], [9.738, 7.452, 23.692], [0.486, 5.863, 23.996], [1.969, 0.121, 17.835], [2.906, 4.224, 22.18], [0.391, 7.564, 22.152], [5.894, 1.163, 24.796], [4.567, 0.908, 20.335], [1.113, 5.538, 16.668], [8.764, 2.383, 24.496], [7.042, 5.751, 22.597], [5.914, 2.382, 17.801], [8.152, 0.293, 23.066], [0.968, 2.298, 20.118], [4.436, 4.36, 23.689], [5.708, 5.85, 17.382], [2.506, 5.985, 20.368], [4.113, 1.575, 18.322], [3.408, 2.527, 20.556], [3.592, 2.437, 23.858], [6.367, 7.931, 17.804], [9.76, 7.735, 19.232], [9.782, 4.293, 19.04], [5.665, 6.189, 23.971], [2.846, 0.568, 22.266], [1.8, 5.887, 22.426], [2.176, 2.151, 18.479], [7.499, 9.421, 20.354], [6.124, 3.716, 24.476], [5.319, 7.88, 21.777], [0.629, 9.093, 18.833], [7.982, 2.446, 18.158], [7.863, 7.483, 19.415], [6.953, 2.23, 23.556], [2.286, 7.082, 13.343], [6.006, 6.387, 15.359], [0.821, 6.1, 13.67], [8.488, 4.181, 17.769], [10.0, 3.25, 20.48], [0.858, 3.459, 14.14], [6.657, 4.024, 16.597], [2.687, 4.164, 18.588], [2.282, 8.369, 14.547], [6.501, 9.912, 15.02], [7.744, 5.861, 18.036], [8.84, 1.943, 20.813], [6.635, 9.342, 16.763], [0.59, 3.974, 15.834], [5.061, 0.414, 14.949], [9.255, 3.951, 16.122], [2.454, 5.893, 17.81], [0.901, 1.26, 12.786], [10.917, 10.221, 14.749], [1.228, 2.68, 16.841], [5.791, 4.455, 13.71], [6.758, 0.196, 17.76], [9.944, 8.991, 15.536], [5.373, 1.77, 15.851], [3.192, 0.232, 14.826]]}, "run_times": ["melt and quench of 2 cells with the learned potential PET-MAD, 64 runs (169 atoms): 1,965 to 6,290 s each on 4 vCPUs (AMD EPYC, Intel Xeon).", "r²SCAN relaxation, 128 runs (169 atoms): 113 to 1,026 s each on 16 vCPUs (AMD EPYC, Intel Xeon).", "HSE06 single point, 4 runs (169 atoms): 698 to 1,092 s each on 16 vCPUs (AMD EPYC, Intel Xeon)."]}